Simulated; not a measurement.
{"formula": "TaAgAu", "space_group": "P4/nmm", "property": "optical response and colour of a metal", "method": {"name": "r²SCAN", "program": "dft", "known_error": "In our tests on 21 metals, its reflectance near 633 nm missed the measured one by 4 percentage points in the median, but by 19 to 28 in copper, TiN and AuAl₂, and in an earlier test by 38 in VN."}, "notes": ["The spectrum is that of independent particles, without local fields or spin–orbit coupling. The free electrons' damping isn't calculated, but taken as 0.1 eV. The transitions between bands are smeared by 0.1 eV, and their lifetimes, which would smooth peaks and dips, are left out.", "A reflectance is a flat surface's at normal incidence, and the colour is that of its mirror reflection in daylight. They and ε are means over polarisations. The film is free-standing and has that mean ε, and the sunlight is AM1.5G. The sphere is far smaller than the wavelength, and a value for a range is a mean over photon energy. The dip is the lowest clear local minimum from 390 to 750 nm, and its place is only rough.", "r²SCAN puts the filled d bands of Ag and Au too high, so any transitions from them begin too low, in a true metal by some tenths of an eV.", "The lowest plasmon is taken as the first energy at which ε₁ rises through zero with an ε₂ under 2, or under 5 if that zero is sharp."], "structure": {"origin_choice": 2, "cell": {"a": 2.862, "c": 12.776}, "sites": [["Ta", "2c", 0.25, 0.25, 0.0869], ["Ag", "2c", 0.25, 0.25, 0.4179], ["Au", "2c", 0.25, 0.25, 0.7503]], "relaxed_in": "r²SCAN", "starting_structure": "a calculated one from the Alexandria database"}, "values": {"unscreened_plasma_energy_of_free_electrons_eV": 5.63, "least_unscreened_plasma_energy_over_polarisations_eV": 3.8, "polarisation_of_plasmon_and_onset": "across c", "lowest_plasmon_eV": null, "interband_onset_eV": null, "reflectance_percent": {"450 nm": 58, "550 nm": 60, "633 nm": 62, "650 nm": 63}, "permittivity_at_633_nm": {"ε1": -8.6, "ε2": 16}, "dip_in_reflectance": {"wavelength_nm": 560, "reflectance_percent": 59}, "interband_ε2": {"0.5 eV": 37, "0.75 eV": 60, "1 eV": 51, "1.25 eV": 39, "1.5 eV": 36, "2 eV": 15, "3 eV": 13, "5 eV": 8.2}, "plasmonic_quality_−ε1/ε2_at_633_nm": 0.56, "colour_CIELAB": {"L*": 82, "a*": -1, "b*": 2, "C*": 2}, "sunlight_absorbed_by_an_opaque_piece_percent": 33, "daylight_through_a_10_nm_film_percent": 24, "width_of_hyperbolic_range_eV": 0.0, "absorption_of_a_small_sphere_in_water_um2_per_um3": {"400 to 700 nm": 16, "700 to 1350 nm": 4.0}, "mean_interband_ε2_from_800_to_2500_nm": 45}, "ground_state": {"method": "r²SCAN", "program": "dft", "energy_above_hull_meV_per_atom": 26, "magnetic_order": "none"}, "notes_on_the_results": {"notes": ["The free electrons' plasma energy is 5.63 eV (6.4 across c and 3.8 along c). The plasmon is given for light polarised across c, where the crystal conducts best. That polarisation's ε₁ first rises through zero at 1.99 eV, but with an ε₂ of 17 that is too damped to count as a plasmon. That polarisation has no plasmon up to 24 eV.", "Up to 8 eV, the mean ε₂ of the transitions between bands has a local peak of 58 at 0.8 eV. For light polarised across c, the ε₂ of the transitions between bands is already over 1 at 0.3 eV, the lowest energy that is looked at, so no onset is given.", "At 633 nm, by axis, ε is −0.38 + 17i across c and −25 + 13i along c. Depending on the polarisation, it reflects 51% across c and 84% along c, a contrast of 33 points.", "The absorption of a small sphere of it in water has no strong, clear peak between 0.5 and 5 eV, but rises to 57 μm² per μm³ by 5 eV. The sphere's plasmon needs ε₁ near −3.5 and a small ε₂.", "From 3.69 eV to 5.55 eV, ε₁ is negative for one polarisation and positive for another, and that is the widest of several such stretches. But to count as hyperbolic it has to be larger in size than ε₂ in both, and no such range is 0.05 eV wide. Within that stretch it comes nearest at 4.24 eV, where ε is −3.1 + 10i across c and 2.3 + 7.6i along c."]}, "run_times": {"this_property": ["r²SCAN single point with independent-particle optics (6 atoms, 576 k-points, 288-point k-mesh for the optics, 96 bands, k·p interpolation between the k-points): 71 s on 4 vCPUs (AMD EPYC)."]}}